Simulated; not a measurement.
{"formula": "C11H9F2N5OS", "space_group": "P-1", "property": "electric field gradients and quadrupole couplings", "method": {"name": "r²SCAN+rVV10", "program": "dft", "known_error": "In our tests on 74 crystals, 83 quadrupole couplings of various elements lay typically 10% from the measured ones, and within 25% four times in five, though small ones can be far off."}, "notes": ["The gradients are for atoms at rest. Vzz is the tensor's principal value of largest size. A coupling is the size of eQVzz/h, for the isotope's tabulated quadrupole moment Q (Stone, IAEA, INDC(NDS)-0833, 2021). A site's number counts its element's sites in the structure's order.", "Our tests had no ²H, and no ¹⁴N in a molecule. Where water or a CH₃, NH₃ or NH₄ group turns, a measured coupling is an average, and can be far smaller."], "caution": "Some of these results are doubtful; see the notes after them.", "structure": {"cell": {"a": 7.837, "b": 8.25, "c": 9.718, "alpha": 103.53, "beta": 98.15, "gamma": 100}, "sites": [["C", "2i", 0.0129, 0.0859, 0.2527], ["C", "2i", 0.0614, 0.0856, 0.7427], ["C", "2i", 0.0777, 0.75, 0.9208], ["C", "2i", 0.1933, 0.642, 0.4966], ["C", "2i", 0.2086, 0.1504, 0.861], ["C", "2i", 0.239, 0.818, 0.5158], ["C", "2i", 0.2945, 0.5637, 0.5786], ["C", "2i", 0.3269, 0.3205, 0.8995], ["C", "2i", 0.3852, 0.9125, 0.6209], ["C", "2i", 0.4391, 0.6643, 0.6803], ["C", "2i", 0.486, 0.8401, 0.7072], ["H", "2i", 0.0839, 0.4839, 0.1154], ["H", "2i", 0.0802, 0.5683, 0.4153], ["H", "2i", 0.1443, 0.3595, 0.2311], ["H", "2i", 0.2027, 0.0284, 0.4378], ["H", "2i", 0.2528, 0.4216, 0.9211], ["H", "2i", 0.2631, 0.4267, 0.5625], ["H", "2i", 0.3919, 0.3368, 0.8101], ["H", "2i", 0.4271, 0.3353, 0.9937], ["H", "2i", 0.4047, 0.0827, 0.2087], ["O", "2i", 0.1401, 0.1905, 0.3357], ["N", "2i", 0.003, 0.8272, 0.3417], ["N", "2i", 0.0566, 0.3774, 0.1516], ["N", "2i", 0.0928, 0.893, 0.8669], ["N", "2i", 0.1489, 0.904, 0.4329], ["N", "2i", 0.2258, 0.0391, 0.9349], ["S", "2i", 0.2203, 0.7442, 0.0638], ["F", "2i", 0.4294, 0.0818, 0.6345], ["F", "2i", 0.4583, 0.4129, 0.2447]], "relaxed_in": "r²SCAN+rVV10", "starting_structure": "a measured one from the Crystallography Open Database"}, "values": {"sites": {"C1": {"Vzz_1e21_V_per_m2": -2.56, "asymmetry": 0.86}, "C2": {"Vzz_1e21_V_per_m2": -1.08, "asymmetry": 0.53}, "C3": {"Vzz_1e21_V_per_m2": -2.55, "asymmetry": 0.86}, "C4": {"Vzz_1e21_V_per_m2": 2.49, "asymmetry": 0.38}, "C5": {"Vzz_1e21_V_per_m2": 2.83, "asymmetry": 0.43}, "C6": {"Vzz_1e21_V_per_m2": -2.25, "asymmetry": 0.6}, "C7": {"Vzz_1e21_V_per_m2": 2.25, "asymmetry": 0.2}, "C8": {"Vzz_1e21_V_per_m2": 1.16, "asymmetry": 0.43}, "C9": {"Vzz_1e21_V_per_m2": 4.24, "asymmetry": 0.84}, "C10": {"Vzz_1e21_V_per_m2": -4.24, "asymmetry": 0.85}, "C11": {"Vzz_1e21_V_per_m2": 2.09, "asymmetry": 0.43}, "H1": {"Vzz_1e21_V_per_m2": 3.14, "asymmetry": 0.17, "isotope": "2H", "quadrupole_coupling_size_MHz": 0.217, "highest_NQR_line_MHz": 0.172}, "H2": {"Vzz_1e21_V_per_m2": 2.85, "asymmetry": 0.05, "isotope": "2H", "quadrupole_coupling_size_MHz": 0.197, "highest_NQR_line_MHz": 0.15}, "H3": {"Vzz_1e21_V_per_m2": 3.29, "asymmetry": 0.17, "isotope": "2H", "quadrupole_coupling_size_MHz": 0.227, "highest_NQR_line_MHz": 0.18}, "H4": {"Vzz_1e21_V_per_m2": 2.92, "asymmetry": 0.19, "isotope": "2H", "quadrupole_coupling_size_MHz": 0.202, "highest_NQR_line_MHz": 0.161}, "H5": {"Vzz_1e21_V_per_m2": 2.71, "asymmetry": 0.03, "isotope": "2H", "quadrupole_coupling_size_MHz": 0.188, "highest_NQR_line_MHz": 0.142}, "H6": {"Vzz_1e21_V_per_m2": 2.86, "asymmetry": 0.07, "isotope": "2H", "quadrupole_coupling_size_MHz": 0.197, "highest_NQR_line_MHz": 0.152}, "H7": {"Vzz_1e21_V_per_m2": 2.82, "asymmetry": 0.03, "isotope": "2H", "quadrupole_coupling_size_MHz": 0.195, "highest_NQR_line_MHz": 0.148}, "H8": {"Vzz_1e21_V_per_m2": 2.83, "asymmetry": 0.04, "isotope": "2H", "quadrupole_coupling_size_MHz": 0.196, "highest_NQR_line_MHz": 0.149}, "H9": {"Vzz_1e21_V_per_m2": 2.71, "asymmetry": 0.07, "isotope": "2H", "quadrupole_coupling_size_MHz": 0.187, "highest_NQR_line_MHz": 0.144}, "O": {"Vzz_1e21_V_per_m2": -13.7, "asymmetry": 0.4, "isotope": "17O", "quadrupole_coupling_size_MHz": 8.5, "highest_NQR_line_MHz": 2.48}, "N1": {"Vzz_1e21_V_per_m2": -11.9, "asymmetry": 0.03, "Vzz_axis": "at 70° to its shortest bond (to N)", "isotope": "14N", "quadrupole_coupling_size_MHz": 5.9, "highest_NQR_line_MHz": 4.47}, "N2": {"Vzz_1e21_V_per_m2": -6.35, "asymmetry": 0.47, "Vzz_axis": "at 87° to the line to its nearest atom, an H", "isotope": "14N", "quadrupole_coupling_size_MHz": 3.14, "highest_NQR_line_MHz": 2.72}, "N3": {"Vzz_1e21_V_per_m2": -8.26, "asymmetry": 0.31, "Vzz_axis": "at 90° to its shortest bond (to C)", "isotope": "14N", "quadrupole_coupling_size_MHz": 4.08, "highest_NQR_line_MHz": 3.38}, "N4": {"Vzz_1e21_V_per_m2": -6.4, "asymmetry": 0.78, "Vzz_axis": "at 90° to the line to its nearest atom, an H", "isotope": "14N", "quadrupole_coupling_size_MHz": 3.17, "highest_NQR_line_MHz": 2.99}, "N5": {"Vzz_1e21_V_per_m2": -9.44, "asymmetry": 0.94, "Vzz_axis": "at 33° to its shortest bond (to C)", "isotope": "14N", "quadrupole_coupling_size_MHz": 4.67, "highest_NQR_line_MHz": 4.6}, "S": {"Vzz_1e21_V_per_m2": 20.2, "asymmetry": 0.76, "isotope": "33S", "quadrupole_coupling_size_MHz": 33.9, "highest_NQR_line_MHz": 18.5}, "F1": {"Vzz_1e21_V_per_m2": 27.4, "asymmetry": 0.14}, "F2": {"Vzz_1e21_V_per_m2": 27.4, "asymmetry": 0.19}}}, "ground_state": {"method": "r²SCAN+rVV10", "program": "dft", "energy_above_hull_meV_per_atom": 320, "magnetic_order": "none"}, "notes_on_the_results": {"notes": ["By Löwdin's projections, N1's p orbital along the axis of Vzz holds 1.59 electrons, and the two across it 1.05 each on average; N3's p orbital along the axis of Vzz holds 1.53 electrons, and the two across it 1.14 each on average; N5's p orbital along the axis of Vzz holds 1.53 electrons, and the two across it 1.10 each on average. These counts move charge from anions to cations, so they compare only between sites with like neighbours, and to about 0.03 electron. In our tests such counts followed large changes of a gradient, but not always those of about 10%.", "Where the asymmetry is near 1, Vzz's sign and axis say little.", "The remaining notes are on the crystal's structure and ground state.", "In our tests on crystals of molecules, so narrow a gap in r²SCAN+rVV10 was typically 25 to 40% narrower than HSE06's, which may itself be too narrow."]}, "run_times": {"this_property": ["r²SCAN+rVV10 single point with electric field gradients (58 atoms, 80 k-points): 18 s on 16 vCPUs (AMD EPYC).", "r²SCAN+rVV10 single point (58 atoms, 80 k-points): 54 s on 16 vCPUs (Intel Xeon).", "Together these used 19 vCPU-minutes."]}}